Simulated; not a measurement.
{"formula": "K3PrAc2Se6", "space_group": "C2/m", "property": "relaxed structure and formation energy", "method": {"name": "r²SCAN+rVV10", "program": "our DFT code", "known_error": "On compounds with a large volume per atom in our tests, it missed measured formation enthalpies by 0.06 eV per atom and volumes by 1.7% on average."}, "notes": ["A learned potential took the relaxation's first steps, and DFT finished it. No distortion of lower symmetry was looked for, except any that an order of spins or orbitals brings, so the crystal may be unstable against one.", "The values with spin–orbit coupling rest on a further run, with no atom moved. All the others leave it out. In our tests on six compounds, our DFT code and VASP differed by 0.01 eV per atom on average in the coupling's effect on the formation energy.", "The hull is built from a list of measured and predicted phases of these elements, in the same method. Most of those were relaxed by a learned potential and then loosely by DFT, which in a few left the potential's cell as it was.", "A label such as K1 counts that element's sites, in the structure's order.", "The formation energy is relative to bcc K, double hcp Pr, fcc Ac and trigonal Se.", "Our list of phases has no other structure of this formula, so none was compared.", "Pr is calculated as trivalent, with its 4f electrons held in the core, so their moment and levels are left out. Its PAW file is pslibrary's, regenerated with an added f projector that was set by agreement with VASP.", "Holding 4f in the core leaves false steps in formation energy from one lanthanide to the next. The energy above the hull mostly cancels these steps. A frozen 4f shell overstates the lanthanides' contraction. In our r²SCAN tests against measured cells, insulators' volumes were typically 2% too large with Pr or Nd and 1 to 2% too small with Dy to Tm, against 0.5% too large with Y, La or Lu.", "Actinium has no stable isotope, so this crystal is radioactive.", "The gap in r²SCAN+rVV10 is usually too narrow, but the 4f levels that are left out, above all Pr's and Tb's, can really lie inside a wide gap, and make the real one narrower still.", "With spin–orbit coupling a gap in r²SCAN+rVV10 is usually too narrow, so it needn't be nearer the real one than the gap without.", "Its values with spin–orbit coupling are our DFT code's without it, plus the changes that VASP finds in r²SCAN, since our DFT code can't add it with our PAW files that hold 4f electrons in the core."], "structure": {"cell": {"a": 19.921, "b": 4.483, "c": 9.181, "beta": 105.08}, "sites": [["K", "2a", 0, 0, 0], ["K", "4i", 0.3332, 0, 0.6664], ["Pr", "2c", 0, 0, 0.5], ["Ac", "4i", 0.335, 0, 0.17], ["Se", "4i", 0.1565, 0, 0.5925], ["Se", "4i", 0.1726, 0, 0.0688], ["Se", "4i", 0.4959, 0, 0.2757]], "relaxed_in": "r²SCAN+rVV10", "before_relaxation": {"source": "a calculated one from the Alexandria database", "space_group": "C2/m", "cell": {"a": 20.212, "b": 4.515, "c": 9.324, "beta": 105.75}, "sites": [["K", "2a", 0, 0, 0], ["K", "4i", 0.3337, 0, 0.6671], ["Pr", "2c", 0, 0, 0.5], ["Ac", "4i", 0.3348, 0, 0.1702], ["Se", "4i", 0.1555, 0, 0.5945], ["Se", "4i", 0.1733, 0, 0.0659], ["Se", "4i", 0.4947, 0, 0.2778]]}}, "values": {"formation_energy_eV_per_atom": -2.068, "energy_above_hull_meV_per_atom": 5, "band_gap_eV": 2.57, "gap_is_direct": false, "least_direct_gap_eV": 2.68, "density_g_per_cm3": 4.98, "volume_Å3_per_atom": 32.99, "magnetic_order_without_4f_moments": "none", "formation_energy_with_spin_orbit_eV_per_atom": -2.056, "band_gap_with_spin_orbit_eV": 2.41, "least_direct_gap_with_spin_orbit_eV": 2.55, "dimensions_of_bonding": 3, "is_polar": false, "nearest_neighbours_Å": {"Pr–Se": 3.01, "Ac–Se": 3.1, "K–Se": 3.31}, "neighbours": {"K1": "6 Se (2 at 3.33 and 4 at 3.40 Å) [KSe₆ octahedron, angles 83 to 97°]", "K2": "6 Se (3 at 3.31, 2 at 3.33 and 1 at 3.41 Å) [KSe₆ octahedron, angles 82 to 96°]", "Pr": "6 Se (2 at 3.01 and 4 at 3.03 Å) [PrSe₆ octahedron, angles 85 to 95°]", "Ac": "6 Se (3 at 3.10, 2 at 3.11 and 1 at 3.13 Å) [AcSe₆ octahedron, angles 85 to 94°]", "Se1": "1 Pr at 3.01 Å, 2 Ac at 3.10 Å and 3 K (2 at 3.31 and 1 at 3.41 Å)", "Se2": "3 Ac (2 at 3.11 and 1 at 3.13 Å) and 3 K at 3.33 Å", "Se3": "2 Pr at 3.03 Å, 1 Ac at 3.10 Å and 3 K (1 at 3.31 and 2 at 3.40 Å)"}, "lowest_mixture_of_other_formulas": [{"formula": "KAcSe2", "space_group": "R-3m", "share_of_atoms": 0.667, "formation_energy_eV_per_atom": -2.096, "structure_is_by_analogy": true}, {"formula": "KPrSe2", "space_group": "R-3m", "share_of_atoms": 0.333, "formation_energy_eV_per_atom": -2.027, "structure_is_by_analogy": true}], "energy_above_that_mixture_meV_per_atom": 5}, "notes_on_the_results": {"notes": ["Through its 6 Se, Pr shares edges with 2 Pr and 4 Ac. Through its 6 Se, Ac shares edges with 2 Pr and 4 Ac. That count leaves out K.", "No moments survive from a start with parallel spins.", "The band gap is indirect, from Γ to the zone-boundary point k = (1, 0, 0). The least direct gap lies at a point near k = (0.44, 0, 0). Here k is in the reciprocal axes of the conventional cell.", "In VASP's r²SCAN, the gap with spin–orbit coupling is 2.46 eV, against 2.62 eV without it. Its band edges weren't searched for again with spin–orbit coupling, so its gap with that may be too wide."]}, "run_times": {"relaxation_and_ground_state": ["The learned potential PET-OMat, first guess at the structure, which DFT may not use (12 atoms): 11 s on 4 vCPUs (AMD EPYC).", "Our DFT code, r²SCAN+rVV10 single point (12 atoms, 24 k-points, spin-polarised): 95 s on 4 vCPUs (Intel Xeon).", "Our DFT code, r²SCAN+rVV10 single point (12 atoms, 96 k-points): 24 s on 16 vCPUs (Intel Xeon).", "Our DFT code, r²SCAN+rVV10 relaxation (12 atoms, 24 k-points, 6 steps): 1.8 min on 16 vCPUs (Intel Xeon).", "Our DFT code, r²SCAN+rVV10 single point with band energies, 2 runs (12 atoms, 24 k-points): 12 s (bands at 74 k-points) and 24 s (bands at 44 k-points) on 16 vCPUs."]}}